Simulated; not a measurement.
{"property": "core-level binding energies and their shifts (XPS)", "surface": "α-cristobalite SiO₂(101) with 4.9 single silanols per nm²", "species": "What this step leaves on the surface.", "step": "First ligand exchange, on α-cristobalite SiO₂(101) with 4.9 single silanols per nm²: SiH₂I₂ binds at O–H and loses I as HI", "equation": "O–H* + SiH₂I₂ → O–SiH₂I* + HI", "notation": "A star marks what is bound to the surface.", "molecules": ["SiH₂I₂, diiodosilane", "HI, hydrogen iodide"], "structure_from": "r²SCAN+rVV10 in our DFT code relaxed it, after a search with a learned potential. In that functional the step's energy is -0.45 eV, where a negative one is downhill. That doesn't show that the step occurs, and the product may have lower forms.", "series": ["Core levels after a step on several surfaces: SiH₂I₂ binds at X–H and loses I as HI, changing the surface", "Core levels after a step on α-cristobalite SiO₂(101) with 4.9 single silanols per nm²: SiH₂L₂ binds at O–H and loses L as HL, changing the ligand L", "Core levels after a step on α-cristobalite SiO₂(101) with 4.9 single silanols per nm²: a precursor of Si binds at O–H and loses I as HI, changing the rest of the precursor", "Core levels after a step on α-cristobalite SiO₂(101) with 4.9 single silanols per nm²: SiH₂I₂ binds at O–H and loses L as HL, changing which ligand L reacts"], "slab": "The slab was cut from the bulk crystal, with two sheets of tetrahedra. Its lowest layers are held at the bulk's places, and their cut bonds are capped with H. Its top was annealed with the learned potential PET-MAD-S 1.6, and r²SCAN+rVV10 then chose among several forms. Here its cell has 64 O, 33 Si, 17 H and I in all, on 1.63 nm², which makes 0.61 of the added species per nm².", "definition": "A binding energy is the energy that takes one electron out of that atom's core shell, with the other electrons relaxed and the nuclei held, as in the main line of an X-ray photoelectron spectrum (XPS). It counts from the clean face's vacuum level, with the substrate's own lines held where they are on the clean face, as spectra are aligned in practice. A measured spectrum counts from the sample's Fermi level, and so lies several eV lower, so it's the distances between the lines here, the substrate's included, that compare with one. A shift is this line less the other, so that a positive one is a higher binding energy. Its initial-state part is the change in the depth of the shell's Kohn–Sham level without a hole, and its final-state part is the rest, which is negative where the hole is better screened. Satellites, multiplets and vibrations are left out.", "method": "Plane-wave PAW DFT in VASP 6.6.1, in r²SCAN, HSE06 and PBEsol, all on that one structure, with a cutoff of 450 eV, real-space projectors, Gaussian smearing of 0.05 eV, the Γ point, and the Coulomb kernel cut off across the vacuum. The PAW files are O, Si_GW, H and I. Each energy is the difference of two self-consistent total energies, with and without the hole (ΔSCF). The hole is spherical and has no spin, and the rest of the core is frozen. The runs have no spin. The electron leaves the slab. Our own classical correction turns the thin slab, with a hole in every cell, into a thick solid with one hole. It treats the hole as a charge in a layered dielectric (after Komsa and Pasquarello, Phys. Rev. Lett. 110, 095505, 2013), whose permittivity is the slab's own answer to a field in r²SCAN. With a hole the bands' fillings are held, with few or no empty bands, so VASP's warnings of too few bands and of their order are expected. The energy is minimised until a step gains under 3 meV, or for at most 16 steps (twice, if those still gain over 30), in PBEsol from the ground state's orbitals, and then in each other functional from the last one's. That aims at the state which grows out of the ground state, though where the hole pulls an empty level down, electrons can drift into it. Charges are Bader's, from critic2, and count the hole's own. They're only a rough guide to a shift, since a hole makes its atom's basin swell, and the border between two atoms of one element moves easily. So a species' gain of Bader electrons overstates what the hole draws from the slab, most of all where its atom is bonded to the surface. A bond here is a distance within about 0.4 Å of the sum of two covalent radii. For H that is 0.3 Å, so a line's fragment may be named without an H that bridges to the surface.", "scale": "The calculation gives only differences, so each functional is made to match one measured line of each element, which no shift depends on: Si 2p3/2 at 107.1 eV in SiH4 gas (our estimate from the 107.3 eV that Ozaki et al., 2016 give for Si 2p, which we take for the doublet's centre); I 3d5/2 at 627.56 eV in HI gas (as given by Beach, 1985); O 1s at 539.9 eV in H2O gas (as given by Ozaki et al., 2016).", "known_errors": "Our lab check was on OH, water and small molecules on oxides, half of them on TiO₂. r²SCAN missed 14 measured shifts between two lines of one element in one sample by 0.30 eV on average, or 11% of their mean size (HSE06 by 0.31 eV and PBEsol by 0.29 eV), and by 1.1 at most, and had the right sign in 14 of the 14 of 0.2 eV or more. It missed 4 distances between lines of unlike elements by 0.34 eV on average, or 0.16% (HSE06 by 0.26 eV and PBEsol by 0.53 eV), and by 0.5 at most. That met our own marks. It had no case like this one, with such a species on this sort of substrate, so these values' errors may be larger. On the molecules by which we chose the PAW files, r²SCAN's shifts differed on average from those of all-electron PySCF, whose whole core relaxes, by 0.18 eV for Si (7%; 6 molecules; 0.11 eV in the final-state part alone), 0.05 eV for I (1%; 3 molecules; 0.32 eV in the final-state part alone) and 0.03 eV for O (2%; 8 molecules; 0.05 eV in the final-state part alone). In tests on a few insulators and semiconductors, a line moved by 0.03 eV on average and 0.16 at most with the holes twice as far apart, at the same coverage (21 holes, in PBEsol); by 0.03 eV on average and 0.10 at most with a thicker slab (9 holes, in PBEsol); by 0.01 eV on average and 0.08 at most with a finer k-mesh (15 holes, in PBEsol); by 0.03 eV on average and 0.13 at most with a cutoff of 600 eV and exact projectors (9 holes, in r²SCAN). Between our thin slabs of one compound, the distance of the substrate's own lines from each other varies by up to about 0.4 eV (0.7 in SrTiO₃). No shift of a surface species from a free molecule was checked against measurements, and such a one also has the error of the face's vacuum level. The lines are for this coverage, and include the field of the species in the other cells. In three PBEsol tests outside metals, a quarter of the coverage moved a line by 0.14 to 0.37 eV, or 14 to 27% of the species' change to the vacuum level. A line also depends on its structure: bonds 0.02 Å shorter moved one molecule's Hf 4f by 0.22 eV.", "substrate": {"about": "Its own lines are of a hole on one atom near the clean slab's middle, which is only 4 Å under its outermost atoms, moved by their initial-state shifts to the mean of that element's atoms there.", "binding_energy_eV": {"Si 2p3/2": {"r²SCAN": 108.64, "HSE06": 108.69, "PBEsol": 108.4}, "O 1s": {"r²SCAN": 537.97, "HSE06": 537.95, "PBEsol": 537.94}}, "electronic_permittivity_in_the_slab's_middle_in_r²SCAN": 2.2, "change_of_the_vacuum_level_from_the_clean_face's_in_r²SCAN_eV": -0.15}, "lines": [{"line": "Si 2p3/2", "atom": "Si1", "which_is": "Si in H2ISi, bonded to 2 H and I, and to O of the surface", "atoms_like_it_with_itself": 1, "bond_lengths_ang": {"H": [1.47, 1.47], "I": [2.47], "surface O": [1.61]}, "height_over_the_clean_face's_outermost_heavy_atom_ang": 1.4, "binding_energy_eV": {"r²SCAN": 107.84, "HSE06": 107.89, "PBEsol": 107.72}, "shifts": [{"from": "the substrate's own line", "eV": {"r²SCAN": -0.81, "HSE06": -0.8, "PBEsol": -0.68}, "initial-state_part_in_r²SCAN_eV": -0.42, "final-state_part_in_r²SCAN_eV": -0.39}, {"from": "free SiH2I2's Si bonded to 2 H and 2 I", "eV": {"r²SCAN": -0.19, "HSE06": -0.18, "PBEsol": -0.24}, "initial-state_part_in_r²SCAN_eV": -0.04, "final-state_part_in_r²SCAN_eV": -0.15}], "in_r²SCAN": {"bader_charge_without_and_with_the_hole_e": [2.69, 1.91], "species'_gain_of_bader_electrons_with_the_hole": 0.23, "correction_for_the_hole's_images_already_included_eV": 2.24}}, {"line": "I 3d5/2", "atom": "I2", "which_is": "I in H2ISi, bonded to Si", "atoms_like_it_with_itself": 1, "bond_lengths_ang": {"Si": [2.47]}, "hydrogen_bonds": ["accepted from O, 2.81 Å from the H"], "height_over_the_clean_face's_outermost_heavy_atom_ang": 2.5, "binding_energy_eV": {"r²SCAN": 626.24, "HSE06": 626.26, "PBEsol": 626.24}, "shifts": [{"from": "free SiH2I2's I bonded to Si", "eV": {"r²SCAN": -0.4, "HSE06": -0.39, "PBEsol": -0.41}, "initial-state_part_in_r²SCAN_eV": 0.1, "final-state_part_in_r²SCAN_eV": -0.5}], "in_r²SCAN": {"bader_charge_without_and_with_the_hole_e": [-0.6, 0.13], "species'_gain_of_bader_electrons_with_the_hole": 0.12, "correction_for_the_hole's_images_already_included_eV": 2.29}}, {"line": "O 1s", "atom": "O3", "which_is": "surface O bonded to Si, and to Si of the species", "atoms_like_it_with_itself": 1, "bond_lengths_ang": {"Si": [1.61], "species Si": [1.61]}, "height_over_the_clean_face's_outermost_heavy_atom_ang": 0.0, "binding_energy_eV": {"r²SCAN": 538.05, "HSE06": 538.0, "PBEsol": 538.05}, "shifts": [{"from": "the substrate's own line", "eV": {"r²SCAN": 0.08, "HSE06": 0.05, "PBEsol": 0.1}, "initial-state_part_in_r²SCAN_eV": 0.15, "final-state_part_in_r²SCAN_eV": -0.07}], "in_r²SCAN": {"bader_charge_without_and_with_the_hole_e": [-1.63, -0.91], "correction_for_the_hole's_images_already_included_eV": 2.12}}], "agreement_of_the_functionals": {"shifts_whose_sign_they_agree_on": 3, "shifts_whose_sign_they_disagree_on": 0, "other_shifts_within_0.1_eV_of_zero_in_one_or_more": 1, "their_mean_span": "0.07 eV, or 18% of the shifts' mean size"}, "clean_face's_top_atoms'_binding_energies_in_r²SCAN_eV": ["O bonded to H and Si, 0.3 Å deep: 538.52", "Si bonded to 4 O, 1.4 Å deep: 108.74", "O bonded to 2 Si, 1.3 Å deep: 538.13", "Si bonded to 4 O, 1.8 Å deep: 108.64", "O bonded to 2 Si, 1.9 Å deep: 538.04", "Si bonded to 4 O, 2.3 Å deep: 108.73", "O bonded to 2 Si, 2.9 Å deep: 537.98", "Si bonded to 4 O, 2.9 Å deep: 108.63"], "structure": {"about": "In Å, with z along the outward normal. The atoms with lines are numbered, and the rest of the species and the slab's nearest atoms follow.", "cell_ang": [[12.857, 0.0, 0.0], [-2.052, 12.692, 0.0], [0.0, 0.0, 21.0]], "atoms": ["Si1 0.00 0.00 0.00", "I2 -1.16 1.89 1.09", "O3 0.72 0.52 -1.35", "H -1.01 -1.04 -0.26", "H 1.03 -0.46 0.95", "Si 0.83 1.24 -2.78", "H -3.25 -0.19 -0.96", "O 2.08 2.27 -2.71", "O 1.03 0.12 -3.93", "O -0.53 2.05 -3.11", "O -2.97 0.29 -1.75", "H -2.70 3.12 -0.92", "O 0.91 -2.99 -1.66", "O -2.22 -1.82 -3.23", "H 1.82 -2.90 -1.35", "O 3.20 -1.10 -3.15", "Si 2.02 -1.11 -4.26"]}, "run_times": ["the ground state of a slab in VASP, in PBEsol and then r²SCAN and then HSE06, with its answer to a field (115 atoms): 1,405 s on 16 vCPUs (AMD EPYC).", "a core hole of a slab in VASP, in PBEsol and then r²SCAN and then HSE06, 3 runs (115 atoms): 638 to 850 s each on 16 vCPUs (AMD EPYC)."]}